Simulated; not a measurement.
{"what": "The passage of one Sr atom through monolayer 1T-PtS₂ with two S vacancies, one in each face and as close as they can be.", "series": ["Metals through monolayer 1T-PtS₂ with two S vacancies, one in each face and as close as they can be (the metal changes)", "Sr through openings in monolayer 1T-PtS₂ (the opening changes)", "Sr through sheets with two chalcogen vacancies, one in each face and as close as they can be (the sheet changes)"], "method": "Plane-wave PAW DFT in our DFT code, with a smooth cutoff about 570 eV, Gaussian smearing of 0.01 eV, a dipole correction and a search for lower electronic states at each minimum and top. Structures, and every value that names no other method, are from r²SCAN+rVV10 on Γ alone, at its own lattice constant. The values of HSE06+rVV10, rev-vdW-DF2, RPBE are single points at those structures, and not their own minima or saddles. HSE06's rVV10 has our DFT code's own fitted damping. RPBE has no dispersion. Each value under energies includes the change that r²SCAN+rVV10 gave on a Γ-centred 3×3 k-mesh. The periodic cell is neutral, with one guest, and the sheet free-standing, with no substrate, metal film or field. Energies are static, with no zero-point or thermal terms, and with collinear spin and no spin–orbit coupling.", "search": "The learned potential PET-MAD-S 1.6 proposed the structures: it dropped the atom on up to ten spots of each face (or of one, where they're alike) and put it at 16 random places in the sheet, all within 3.3 Å of the defect's middle, and relaxed 14 ways through, of which 3 had their minima relaxed in DFT. The minima and tops given here were then relaxed in r²SCAN+rVV10, with every atom free and the cell fixed, the tops by a climbing elastic band. The atom was also dropped into the widest channel in r²SCAN+rVV10 itself. The path is the lowest over all those hops, which may be joined through copies by symmetry. Hops that looked far lower than the highest weren't climbed. No path was tried on which the atom stays behind in place of one of the sheet's, so a lower route may exist.", "lab_check": "The barriers are unchecked, as we found no measured one for a metal's passage through a known opening. Against related measurements, mostly on supported sheets or bulk crystals, r²SCAN+rVV10 missed two of our marks. Taking a top under the free atom's energy plus 0.3 eV as passable, it gave 4 of 5 reported outcomes (3 of them inferred with DFT's help), but not the only one that was blocked, Au at bilayer silica. For K on graphene it gave a binding 46% (0.46 eV) stronger, and a height just over 7% lower, than those on graphite, against marks of 25% and 7%. It met our marks on 6 bond lengths in graphene's holes (1.2% off on average; 4 are EXAFS fits of N-doped carbon powders) and on adatoms' sites and magnetism (5 of 6 right, but not Co's site).", "known_errors": "The search can miss a lower path or minimum. A second one, with other random starts and twice the effort, moved 5 of 58 random cases' barriers by over 0.1 eV: one down by 0.4 eV (53%), and four up by 8 to 14%. Another learned potential led DFT to a barrier over 0.1 eV lower in 2 of 27 (by 4 to 5%), and to such a deeper minimum in 1 of 28 (by 7% of its binding). Cells about twice as large moved 10 barriers by 0.05 eV on average (1.5% of their mean, but 45% of the smallest), and their binding energies by up to 7%, though the cases that depend most on the k-mesh weren't among them. In 4 cases VASP, on the same structures, differed by up to 0.02 eV in the barrier (at most 8%) and up to 0.13 eV in the binding energy (29% of that one).", "definitions": "A minimum counts if the guest has pulled none of the sheet's atoms from its place and lies within 4.1 Å of the defect's axis, or else only where no other was found. A landing is the lowest such one that an atom dropped from that side relaxed into, which can lie within the sheet, or at which the proposed paths stopped at over 1.8 Å from the middle on that side, if the way from there has the same top. A barrier is the path's top over that landing, so it leaves out the energy to get away again afterwards. The binding energy is the free atom's and the empty sheet's, less that of the deepest minimum that counts, which needn't lie on the path. A height is over the sheet's middle plane, as that lies about the atom. The solid metal is fcc Sr.", "empty_sheet": {"cell": "Pt16S30", "unstrained_lattice_constant_A": 3.524, "faces_are_alike": true, "widest_straight_channel_radius_to_the_nuclei_A": 1.9, "cell_moment_muB": {"r²SCAN+rVV10": 0.0, "HSE06+rVV10": 0.0, "rev-vdW-DF2": 0.0, "RPBE": 0.0}, "highest_filled_and_lowest_empty_level_from_the_upper_vacuum_eV": {"r²SCAN+rVV10": [-6.14, -5.29], "HSE06+rVV10": [-6.33, -5.17]}, "about": "This is the lowest form that was found from starts near the plain cut. One whose atoms have hopped to other sites could be lower.", "largest_move_as_the_opening_relaxed_A": 0.17}, "free_atom_moment_muB": {"r²SCAN+rVV10": 0.0, "HSE06+rVV10": 0.0, "rev-vdW-DF2": 0.0, "RPBE": 0.0}, "energies": {"barrier_from_above_eV": {"r²SCAN+rVV10": 2.51, "HSE06+rVV10": 2.42, "rev-vdW-DF2": 2.52, "RPBE": 2.55}, "binding_energy_eV": {"r²SCAN+rVV10": 5.33, "HSE06+rVV10": 5.21, "rev-vdW-DF2": 4.64, "RPBE": 4.04}, "top_over_the_free_atom_eV": {"r²SCAN+rVV10": -2.82, "HSE06+rVV10": -2.79, "rev-vdW-DF2": -2.13, "RPBE": -1.49}, "deepest_minimum_over_the_solid_metal_eV": {"r²SCAN+rVV10": -3.35}, "top_over_the_solid_metal_eV": {"r²SCAN+rVV10": -0.84}, "deepest_minimum_over_an_adatom_on_the_perfect_sheet_eV": {"r²SCAN+rVV10": -2.29, "HSE06+rVV10": -2.31, "rev-vdW-DF2": -2.15, "RPBE": -2.13}, "top_over_an_adatom_on_the_perfect_sheet_eV": {"r²SCAN+rVV10": 0.22, "HSE06+rVV10": 0.1, "rev-vdW-DF2": 0.37, "RPBE": 0.43}}, "agreement": {"barrier_from_above": "The 4 functionals span 0.13 eV (5% of r²SCAN+rVV10's value), and agree on the sign.", "binding_energy": "The 4 functionals span 1.29 eV (24% of r²SCAN+rVV10's value), and agree on the sign.", "top_over_the_free_atom": "The 4 functionals span 1.33 eV (47% of r²SCAN+rVV10's value), and agree on the sign."}, "rates": {"about": "log₁₀ of the passages a second of an atom at the upper landing, by Arrhenius's law with an assumed, and not calculated, attempt frequency of 10¹³ per second. It leaves out getting away on the far side, and the atom's leaving by easier ways.", "at_100_C": {"r²SCAN+rVV10": -20.9, "HSE06+rVV10": -19.7, "rev-vdW-DF2": -21.0, "RPBE": -21.4, "spread_in_decades": 1.8}, "at_400_C": {"r²SCAN+rVV10": -5.8, "HSE06+rVV10": -5.1, "rev-vdW-DF2": -5.9, "RPBE": -6.1, "spread_in_decades": 1.0}}, "landing_from_above": {"height_A": 2.26, "nearest_neighbours_A": {"S": [2.83, 3.1, 3.15], "Pt": [2.9, 3.21]}, "guest_hirshfeld_moment_muB": 0.0, "guest_bader_charge_e": 1.55, "sheet_bonds_opened": ["Pt–S from 2.41 to 3.58 Å"], "largest_move_of_a_sheet_atom_A": 0.65, "cell_moment_muB": {"r²SCAN+rVV10": 0.0, "HSE06+rVV10": 0.0, "rev-vdW-DF2": 0.0, "RPBE": 0.0}, "highest_filled_and_lowest_empty_level_from_the_upper_vacuum_eV": {"r²SCAN+rVV10": [-4.92, -4.28], "HSE06+rVV10": [-5.13, -4.17]}}, "top_of_the_path": {"height_A": -1.24, "nearest_neighbours_A": {"Pt": [2.9, 3.1, 3.12], "S": [2.96, 2.96]}, "guest_hirshfeld_moment_muB": 0.0, "guest_bader_charge_e": 1.53, "sheet_bonds_opened": ["Pt–S from 2.35 to 3.87 Å", "Pt–S from 2.35 to 3.42 Å"], "sheet_bonds_made": ["Pt–Pt from 3.56 to 2.80 Å"], "largest_move_of_a_sheet_atom_A": 1.63, "cell_moment_muB": {"r²SCAN+rVV10": 0.0, "HSE06+rVV10": 0.0, "rev-vdW-DF2": 0.0, "RPBE": 0.0}, "highest_filled_and_lowest_empty_level_from_the_upper_vacuum_eV": {"r²SCAN+rVV10": [-5.66, -5.27], "HSE06+rVV10": [-5.88, -5.09]}, "energy_of_bending_the_sheet_alone_eV": 3.97}, "path": {"about": "From above to below, in r²SCAN+rVV10, without the finer mesh. Energies count from the landing from above, and the images' include the smearing's entropy.", "steps": [{"minimum_eV": 0.0, "height_A": 2.26, "nearest_neighbours_A": {"S": [2.83, 3.1, 3.15], "Pt": [2.9, 3.21]}}, {"hop": "climbed", "top_eV": 2.43, "images_height_A": [2.26, 2.37, 2.11, 1.68, 1.02, 0.22, -1.24, -1.58, -2.0], "images_eV": [0.0, 0.49, 1.4, 1.65, 2.34, 2.09, 2.43, 1.77, 1.28], "images_cell_moment_muB": [0.0, 0.0, 0.0, 0.0, 0.0, 2.0, 0.0, 0.0, 0.0], "its_dips_relaxed": [{"minimum_eV": 2.08, "height_A": -0.0, "nearest_neighbours_A": {"Pt": [2.97, 2.97, 3.17, 3.18], "S": [3.06, 3.06]}}]}, {"minimum_eV": 1.28, "height_A": -2.0, "nearest_neighbours_A": {"S": [2.8, 2.96, 3.1], "Pt": [3.03, 3.27, 3.46]}}, {"hop": "climbed", "top_eV": 1.4, "images_height_A": [-2.0, -2.11, -2.2, -2.35, -2.38, -2.4, -2.39, -2.31, -2.26], "images_eV": [1.28, 1.4, 0.93, 0.53, 0.49, 0.49, 0.46, 0.13, 0.0], "images_cell_moment_muB": [0.0, 0.0, 0.0, 0.0, 0.0, 0.0, 0.0, 0.0, 0.0]}, {"minimum_eV": 0.0, "height_A": -2.26, "nearest_neighbours_A": {"S": [2.83, 3.1, 3.15], "Pt": [2.9, 3.21]}}], "crosses_this_far_from_the_axis_A": 0.1, "higher_paths_tops_eV": [2.58, 3.33]}, "structures": {"about": "Cartesian positions in Å, from r²SCAN+rVV10, of the guest and of 24 of the sheet's atoms about its way.", "cell": [[14.094, 0.0, 0.0], [-7.047, 12.206, 0.0], [0.0, 0.0, 16.0]], "empty": ["Pt -0.80 1.38 0.00", "Pt -2.62 4.54 0.00", "S -0.84 3.47 1.19", "S -2.58 2.47 -1.19", "Pt 0.80 -1.38 0.00", "S 2.58 -2.47 1.19", "S 0.84 -3.47 -1.19", "Pt 2.59 1.50 -0.08", "S 4.33 0.50 1.22", "S 2.55 -0.49 -1.29", "Pt 0.87 4.53 -0.05", "S 2.60 3.50 1.22", "S 0.85 2.45 -1.29", "Pt 4.35 -1.51 -0.05", "S 4.42 2.55 -1.22", "S -4.42 -2.55 1.22", "Pt -4.35 1.51 0.05", "S -2.55 0.49 1.29", "S -4.33 -0.50 -1.22", "S -4.38 3.56 1.29", "Pt -0.87 -4.53 0.05", "Pt -2.59 -1.50 0.08", "S -0.85 -2.45 1.29", "S -2.60 -3.50 -1.22"], "landing_from_above": ["Sr 0.31 1.49 2.15", "Pt -0.86 1.05 -0.46", "Pt -2.64 4.59 0.10", "S -0.90 3.99 1.59", "S -2.55 2.54 -1.13", "Pt 0.87 -1.30 -0.04", "S 2.67 -2.51 1.22", "S 0.84 -3.48 -1.22", "Pt 2.59 1.42 -0.12", "S 4.35 0.48 1.20", "S 2.62 -0.53 -1.35", "Pt 0.83 4.52 0.03", "S 2.57 3.42 1.26", "S 0.82 2.40 -1.31", "Pt 4.39 -1.53 -0.07", "S 4.44 2.58 -1.23", "S -4.41 -2.57 1.19", "Pt -4.37 1.54 0.04", "S -2.50 0.49 1.14", "S -4.36 -0.48 -1.26", "S -4.41 3.56 1.32", "Pt -0.87 -4.51 0.05", "Pt -2.63 -1.52 0.03", "S -0.82 -2.39 1.22", "S -2.60 -3.53 -1.25"], "top_of_the_path": ["Sr -0.55 0.16 -1.07", "Pt -1.49 1.83 1.40", "Pt -2.62 4.61 0.19", "S -0.70 3.93 1.52", "S -2.46 2.37 -0.57", "Pt 1.69 -1.69 -0.94", "S 2.52 -2.53 1.00", "S 0.85 -3.79 -1.45", "Pt 2.72 1.64 -0.39", "S 4.29 0.54 1.00", "S 2.93 -0.14 -1.91", "Pt 0.90 4.60 -0.06", "S 2.64 3.49 1.11", "S 0.96 2.67 -1.47", "Pt 4.37 -1.52 -0.19", "S 4.60 2.67 -1.42", "S -4.70 -2.70 1.37", "Pt -4.46 1.45 0.27", "S -2.96 0.14 1.71", "S -4.40 -0.52 -1.06", "S -4.45 3.58 1.45", "Pt -0.85 -4.55 -0.03", "Pt -2.72 -1.65 0.22", "S -0.86 -2.53 1.18", "S -2.63 -3.50 -1.22"]}, "run_times": ["relaxation with r²SCAN+rVV10 in our DFT code (3 atoms): 8 s on 8 vCPUs (AMD EPYC).", "starting structures, relaxed by the learned potential PET-MAD-S 1.6 (46 atoms): 41 s on 4 vCPUs (AMD EPYC).", "r²SCAN+rVV10 relaxations in our DFT code, with searches for lower electronic states, 24 runs (46 to 47 atoms): 76 to 698 s each on 16 vCPUs (AMD EPYC, AMD EPYC 9755, Intel Xeon).", "a search for resting places and paths, by the learned potential PET-MAD-S 1.6 (47 atoms): 757 s on 8 vCPUs (AMD EPYC).", "r²SCAN+rVV10 climbing elastic band in our DFT code, with a search for lower electronic states at its top, 4 runs (47 atoms): 1,106 to 6,207 s each on 16 vCPUs (AMD EPYC, Intel Xeon).", "single points in our DFT code, with searches for lower electronic states, by r²SCAN+rVV10, rev-vdW-DF2, RPBE, 4 runs (1 to 47 atoms): 103 to 965 s each on 16 vCPUs (AMD EPYC, AMD EPYC 9755).", "HSE06+rVV10 single point in our DFT code, started from r²SCAN+rVV10's, with searches for lower electronic states, 3 runs (1 to 47 atoms): 17 to 65 s each on one H100.", "single points in our DFT code, with searches for lower electronic states, by r²SCAN+rVV10 (46 atoms): 217 s on 16 vCPUs (Intel Xeon 6975P-C).", "HSE06+rVV10 single point in our DFT code, started from r²SCAN+rVV10's, with searches for lower electronic states (46 atoms): 42 s on one H200.", "r²SCAN+rVV10 relaxation of the solid metal in our DFT code (1 atoms): 65 s on 8 vCPUs (Intel Xeon)."]}